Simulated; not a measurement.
{"formula": "PdPt3Al4", "space_group": "R3", "property": "optical response and colour of a metal", "method": {"name": "r²SCAN", "program": "dft", "known_error": "In our tests on 21 metals, its reflectance near 633 nm missed the measured one by 4 percentage points in the median, but by 19 to 28 in copper, TiN and AuAl₂, and in an earlier test by 38 in VN."}, "notes": ["The spectrum is that of independent particles, without local fields or spin–orbit coupling. The free electrons' damping isn't calculated, but taken as 0.1 eV. The transitions between bands are smeared by 0.1 eV, and their lifetimes, which would smooth peaks and dips, are left out.", "A reflectance is a flat surface's at normal incidence, and the colour is that of its mirror reflection in daylight. They and ε are means over polarisations. The film is free-standing and has that mean ε, and the sunlight is AM1.5G. The sphere is far smaller than the wavelength, and a value for a range is a mean over photon energy. The dip is the lowest clear local minimum from 390 to 750 nm, and its place is only rough.", "The lowest plasmon is taken as the first energy at which ε₁ rises through zero with an ε₂ under 2, or under 5 if that zero is sharp. The strongest peak of energy loss can lie far higher. Over 8 eV ε₁ often grazes zero, so the plasmon can be many eV wide, and another zero could have counted. Its energy hasn't been tested against measurement."], "structure": {"cell": {"a": 6.876, "c": 8.482}, "sites": [["Pd", "3a", 0, 0, 0], ["Pt", "9b", 0.036, 0.7659, 0.4628], ["Al", "3a", 0, 0, 0.6915], ["Al", "9b", 0.1026, 0.3952, 0.8998]], "relaxed_in": "r²SCAN", "starting_structure": "a calculated one from the Open Quantum Materials Database"}, "values": {"unscreened_plasma_energy_of_free_electrons_eV": 3.03, "least_unscreened_plasma_energy_over_polarisations_eV": 2.83, "polarisation_of_plasmon_and_onset": "none, as they are those of the mean ε", "lowest_plasmon_eV": 21.27, "interband_onset_eV": null, "reflectance_percent": {"450 nm": 48, "550 nm": 47, "633 nm": 55, "650 nm": 56}, "permittivity_at_633_nm": {"ε1": -1.4, "ε2": 19}, "dip_in_reflectance": {"wavelength_nm": 500, "reflectance_percent": 44}, "interband_ε2": {"0.5 eV": 8.7, "0.75 eV": 12, "1 eV": 23, "1.25 eV": 48, "1.5 eV": 38, "2 eV": 18, "3 eV": 15, "5 eV": 6.9}, "plasmonic_quality_−ε1/ε2_at_633_nm": 0.07, "colour_CIELAB": {"L*": 75, "a*": 6, "b*": 0, "C*": 6}, "sunlight_absorbed_by_an_opaque_piece_percent": 46, "daylight_through_a_10_nm_film_percent": 28, "width_of_hyperbolic_range_eV": 0.0, "absorption_of_a_small_sphere_in_water_um2_per_um3": {"400 to 700 nm": 14, "700 to 1350 nm": 3.3}, "mean_interband_ε2_from_800_to_2500_nm": 27}, "ground_state": {"method": "r²SCAN", "program": "dft", "energy_above_hull_meV_per_atom": 0, "magnetic_order": "none"}, "notes_on_the_results": {"notes": ["The free electrons' plasma energy is 3.03 eV (3.1 across c and 2.8 along c). The mean ε₁ first rises through zero at 0.51 eV, but with an ε₂ of 15 that is too damped to count as a plasmon. The lowest zero that is sharp, or has little loss, is the plasmon at 21.27 eV.", "Up to 8 eV, the mean ε₂ of the transitions between bands has a local peak of 50 at 1.3 eV. It is already over 1 at 0.3 eV, the lowest energy that is looked at, so no onset is given. A clear window, in which it stays under 1 just above the plasmon, is looked for only where the plasmon lies under 5 eV.", "The absorption of a small sphere of it in water has no strong, clear peak between 0.5 and 5 eV, but rises to 65 μm² per μm³ by 5 eV. The sphere's plasmon needs ε₁ near −3.5 and a small ε₂.", "From 5.08 eV to 5.32 eV, ε₁ is negative for one polarisation and positive for another, and that is the widest of several such stretches. But to count as hyperbolic it has to be larger in size than ε₂ in both, and no such range is 0.05 eV wide. Within that stretch it comes nearest at 5.13 eV, where ε is −0.25 + 7.0i across c and 0.22 + 6.3i along c."]}, "run_times": {"this_property": ["r²SCAN single point with independent-particle optics (8 atoms, 500 k-points, 56 empty bands, k·p interpolation between the k-points): 17 min on 16 vCPUs (AMD EPYC)."]}}